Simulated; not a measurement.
{"formula": "MnF5", "space_group": "Pnma", "property": "relaxed structure and formation energy", "method": {"name": "r²SCAN+rVV10", "program": "dft", "known_error": "On crystals of molecules or chains in our tests, it missed measured formation enthalpies by 0.07 eV per atom and volumes by 3% on average; but in 131 F-rich crystals, r²SCAN+rVV10, mostly without a U, made every volume smaller than the measured one, by 6% on average. Its competing phases and elements may have used any of our builds. Put on one zero, their energies agreed within 0.13 meV per atom in nine of ten, but about one magnetic run in fifty ended in another state."}, "notes": ["The hull is built from a list of measured and predicted phases of these elements, in the same method. Most of those were relaxed by a learned potential and then loosely by DFT, which in a few left the potential's cell as it was.", "In our tests the cohesive energies of 22 transition metals missed by 0.4 eV per atom on average, and a compound carries its elements' errors in proportion.", "A label such as F1 counts that element's sites, in the structure's order.", "Without a U, the gap in r²SCAN+rVV10 of a compound with moments on an open d shell can be several times too narrow.", "r²SCAN+rVV10 can choose the wrong magnetic order, or give one to a crystal that really has none."], "values": {"formation_energy_eV_per_atom": -2.169, "energy_above_hull_meV_per_atom": 22, "cohesive_energy_eV_per_atom": 3.48, "band_gap_eV": 0.34, "gap_is_direct": true, "least_direct_gap_eV": 0.34, "density_g_per_cm3": 3.21, "volume_Å3_per_atom": 12.92, "magnetic_order": "ferromagnetic", "kind_of_order_is_decided_in_this_method": true, "net_moment_μB_per_formula_unit": 2.0, "dimensions_of_bonding": 1, "is_polar": false, "nearest_neighbours_Å": {"Mn–F": 1.69}, "neighbours": {"Mn": "6 F (4 at 1.69 to 1.71 and 2 at 1.92 to 1.93 Å) [MnF₆ octahedron, uneven bonds, angles 82 to 98°]", "F1": "2 Mn at 1.92 and 1.93 Å (146° apart)", "F2": "1 Mn at 1.69 Å", "F3": "1 Mn at 1.69 Å", "F4": "1 Mn at 1.71 Å"}, "shortest_distances_of_other_pairs_Å": {"Mn–Mn": 3.68}, "lowest_mixture_of_other_formulas": [{"formula": "MnF4", "space_group": "I4_1/a", "share_of_atoms": 0.833, "formation_energy_eV_per_atom": -2.61, "structure_is_from": "the Materials Project"}, {"formula": "F2", "space_group": "Cmce", "share_of_atoms": 0.167, "formation_energy_eV_per_atom": -0.092, "structure_is_from": "the Materials Project"}], "energy_above_that_mixture_meV_per_atom": 22}, "structure": {"cell": {"a": 5.251, "b": 7.882, "c": 7.49}, "sites": [["Mn", "4c", 0.2635, 0.25, 0.0781], ["F", "4c", 0.0887, 0.25, 0.3048], ["F", "4c", 0.4252, 0.25, 0.8834], ["F", "4c", 0.4805, 0.25, 0.5301], ["F", "8d", 0.2266, 0.5369, 0.6191]], "relaxed_in": "r²SCAN+rVV10", "before_relaxation": {"source": "a guess, made by putting other elements into another crystal's structure, and relaxing or resizing it with learned potentials", "space_group": "Pnma", "cell": {"a": 5.377, "b": 8.673, "c": 7.991}, "sites": [["Mn", "4c", 0.2441, 0.25, 0.0861], ["F", "4c", 0.0613, 0.25, 0.2952], ["F", "4c", 0.4183, 0.25, 0.9091], ["F", "4c", 0.4747, 0.25, 0.5258], ["F", "8d", 0.2424, 0.5567, 0.6331]]}}, "notes_on_the_results": {"notes": ["DFT reaches this structure both by itself and after a learned potential has taken the relaxation's first steps. No distortion of lower symmetry was looked for, except any that an order of spins or orbitals brings, so the crystal may be unstable against one.", "Through its 6 F, Mn shares corners with 2 Mn (Mn–F–Mn 146°).", "The strongest bonds, judged by their lengths, form chains, and the shortest contact between those is F–F at 2.66 Å.", "The formation energy is relative to antiferromagnetic δ-Mn (lower in r²SCAN+rVV10 than its usual form) and F₂ molecules.", "Another structure of this formula, one built by analogy with a form of CrF₅, in space group Pbcm, lies 15 meV per atom below the crystal. That structure has a formation energy of −2.184 eV per atom and 12.5 Å³ per atom, and is listed with 24 atoms in its primitive cell. On its own mesh of k-points, that structure's gap is 0.4 eV in r²SCAN+rVV10 (a full calculation may find another magnetic order, and a gap that differs by about 1 eV).", "The band gap is direct, at Γ. Both edges of the gap belong to the majority spin."]}, "run_times": {"relaxation_and_ground_state": ["The learned potential PET-OMat, first guess at the structure, which DFT may not use (24 atoms): 17 s on 4 vCPUs (AMD EPYC).", "r²SCAN+rVV10 single point, 3 runs (24 atoms): from 18 s (72 k-points, light settings) to 43 s (24 k-points, spin-polarised) on 4 vCPUs (Intel Xeon), summing to 91 s.", "r²SCAN+rVV10 single point, 29 runs (spin-polarised): from 10 s (24 atoms, 72 k-points, light settings) to 47 s (48 atoms, 32 k-points, light settings) on 16 vCPUs, summing to 11 min.", "r²SCAN+rVV10 relaxation, 6 runs (24 atoms, spin-polarised): from 12 s (45 k-points, 2 steps) to 48 s (54 k-points, 10 steps) on 16 vCPUs (Intel Xeon), summing to 2.6 min.", "r²SCAN+rVV10 single point with band energies, 2 runs (24 atoms, 128 k-points, spin-polarised): 21 s (bands at 4 k-points) and 61 s (bands at 102 k-points) on 16 vCPUs (Intel Xeon).", "Together these used 4.0 vCPU-hours."]}}